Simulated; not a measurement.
{"formula": "TlBi2NpO8", "space_group": "C2/m", "property": "effective masses", "method": {"name": "r²SCAN without spin–orbit coupling or phonons, as the bare bands' conductivity masses, averaged over each edge's carriers at 300 K", "program": "The DFT code and BoltzTraP2 26.3.1"}, "notes": ["A carrier's mass is the harmonic mean over directions.", "The distance to the next band is the least at one k-point, among the states within 0.1 eV of the edge.", "A density-of-states mass gives the effective density of states at 300 K, and can lie under the conductivity mass where a band isn't parabolic.", "Values are capped at 50 mₑ. A heavier mass is only rough, and the interpolation's noise can make it far too light.", "In reality an actinide's 5f bands are much changed by spin–orbit coupling and by correlation, which are left out, so the figures for any edge that is made of them are only a rough guide.", "Coordinates of k are in the reciprocal axes of the conventional cell.", "The remaining notes are on the crystal's structure and ground state.", "The ground state's two gaps alone don't show whether spin–orbit coupling has inverted the bands.", "Where empty 5f levels set the gap, that in r²SCAN can be far narrower than a hybrid functional's, and we haven't tested it against measurement.", "With spin–orbit coupling a gap in r²SCAN is usually too narrow, unless the bands are inverted, so it needn't be nearer the real one than the gap without."], "caution": "Some of these results are doubtful; see the notes after them.", "structure": {"cell": {"a": 7.47, "b": 6.994, "c": 7.349, "beta": 91.97}, "sites": [["Tl", "2a", 0, 0, 0], ["Bi", "4i", 0.4799, 0, 0.7501], ["Np", "2c", 0, 0, 0.5], ["O", "4g", 0, 0.2892, 0], ["O", "4h", 0, 0.2927, 0.5], ["O", "4i", 0.1663, 0, 0.3144], ["O", "4i", 0.1943, 0, 0.7253]], "relaxed_in": "r²SCAN", "starting_structure": "a calculated one from the Alexandria database"}, "values": {"electron_mass_mₑ": "over 50", "electron_masses_by_direction_mₑ": {"normal to the bc plane": "over 50", "along b": "over 50", "along c": "over 50"}, "electron_density_of_states_mass_mₑ": 31, "effective_density_of_conduction_states_at_300_K_per_cm3": 4.3e+21, "conduction_bottom_at": "zone-boundary point k = (1, 0, 0)", "distance_to_the_next_conduction_band_eV": 0.27, "hole_mass_mₑ": 1.5, "hole_masses_by_direction_mₑ": {"along b": 1.0, "at 17° from the normal to the ab plane": 1.2, "at 17° from a": 3.4}, "hole_density_of_states_mass_mₑ": 3.1, "effective_density_of_valence_states_at_300_K_per_cm3": 1.3e+20, "valence_top_at": "near k = (0, 0.71, 0)", "distance_to_the_next_valence_band_eV": 1.17}, "ground_state": {"method": "r²SCAN", "program": "dft", "energy_above_hull_meV_per_atom": 106, "magnetic_order": "none"}, "notes_on_the_results": {"notes": ["Electrons, whose edge lies at the zone-boundary point k = (1, 0, 0): 120 mₑ normal to the bc plane, 170 along b and 330 along c, with a harmonic mean of 170. Their density-of-states mass, with all bands and valleys, is 31.0 mₑ. At the edge's own wavevector, the next band lies 0.64 eV higher. Among the states within 0.1 eV of the edge, that vertical distance falls to about 0.27 eV.", "HSE06 puts the conduction bottom at zone-boundary point k = (0, 0, 0.5), so the electrons' masses may differ from these.", "The gap of these bands, 0.24 eV, is well under HSE06's with spin–orbit coupling, 1.17, so their edges may be other states than the real ones, or have other shapes."], "on_the_method": {"known_error": "We have no test on bands as narrow as its electrons', whose masses depend strongly on the functional, and whose real carriers often hop as small polarons."}}, "run_times": {"this_property": ["r²SCAN single point with band energies, 5 runs (12 atoms, 108 k-points): from 6 s (bands at 78 k-points) to 24 s (bands at 320 k-points) on 16 vCPUs (Intel Xeon), summing to 76 s.", "r²SCAN single point with band energies (12 atoms, 108 k-points, bands at 1 k-point): 25 s on 4 vCPUs (Intel Xeon).", "BoltzTraP2, band interpolation and Boltzmann transport (12 atoms, 3 bands, 594 irreducible k-points): 4 s on 4 vCPUs (AMD EPYC).", "Together these used 22 vCPU-minutes."]}}